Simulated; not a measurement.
{"material": "Mg on F-terminated diamond(001)", "family": "contacts to diamond", "design": {"semiconductor": "diamond", "face": "(001)", "contact": "Mg", "termination": "F"}, "name": "Mg on F-terminated diamond(001)", "semiconductor": "diamond", "semiconductor_face": "(001)", "contact": "Mg", "contact_structure": "hcp", "contact_space_group": "P6_3/mmc", "spin": "none, so any magnetic order is left out", "terminating_element": "F", "segregated_element": null, "method": "Periodic cells of alternating semiconductor and contact, each with two interfaces and its own orientation of the contact, which takes the strain. The learned potential PET-MAD chose each cell's endings and arrangement. Our DFT code then relaxed all but the semiconductor's middle in r²SCAN (PAW, 480 eV). A barrier joins r²SCAN's Fermi level to the bulk's HSE06 band edges through the electrostatic potential in that middle, with spin–orbit coupling in the valence edge. It and the interface energy are means of the cell's two interfaces. The interface energy is against the bulk semiconductor and the strained contact, whose strain energy is the learned potential's, at the chemical potentials given, which are in the middle of any range that is left free, and against the pure element for any added atoms. That with no reservoir has each cell at the potentials that favour it least, of those that the two crystals allow. A relaxation has settled once its forces are under 0.12 eV/Å and the next step promises under 0.03 eV, or once they are under 0.35 eV/Å and two steps have gained under 0.03 eV.", "check_against_measurements": {"summary": "This method failed its comparison with measurements on such contacts. Against published hole barriers of 38 contacts on bare or terminated diamond, it was 0.62 eV off (root mean square), and 0.31 eV too high on average. The difference between two contacts or terminations was 0.66 eV off, which ties with the 0.67 eV of predicting none. Compounds and interface energies are unchecked. That comparison came before terminated faces were made to keep their order, and a rerun of most of those cases was no better. The calculated gap is 5.30 eV, against a measured 5.47 (as quoted by Baumann and Nemanich, Journal of Applied Physics 83, 2072, 1998). So these values are this method's, and aren't known to be a real contact's.", "properties": {}}, "notes": ["with one cell, the barrier is that of the arrangement found, and another search could give a different one", "the interface energy includes the added atoms' binding, against their own gas or crystal, so it can be negative", "every interface is clean and at 0 K; the search lets the outer 3 to 4 Å of each crystal mix, which for a reactive metal can take up most or all of the contact, as that may be only 11 Å thick", "the search is short and can miss the lowest arrangement, and the barriers have no image lowering or band bending", "the k-mesh is shifted to leave out the zone's centre, so states at a band's very edge aren't sampled; a negative barrier means that the Fermi level lies in the band, and its size is rough", "VASP supplied the band edges' small steps from the k-mesh to the true extrema, and the spin–orbit shift", "each face has one terminating atom for each of its outer atoms, and the search favoured arrangements that keep that layer on it under the contact"], "caution": "Some of these results are doubtful; see the notes after them.", "electron_barrier_eV": 0.48, "hole_barrier_eV": 4.82, "hse06_band_gap_eV": 5.3, "interface_energy_J_per_m2": -3.2, "interface_energy_with_no_reservoir_J_per_m2": -3.2, "values_are": "means over the cells", "cells_without_a_result": 0, "barrier_standard_error_eV": 0.23, "barrier_standard_error_is": "from the 0.23 eV by which such a contact's cells usually scatter", "chemical_potentials_against_the_elements_eV": {"C": 0.0, "Mg": 0.0}, "cells": [{"contact_face": "(10-10)", "contact_strains_percent": [5.5, -2.3], "area_angstrom2": 50.7, "formula": "C136F16Mg28", "electron_barrier_eV": 0.48, "hole_barrier_eV": 4.82, "interface_energy_J_per_m2": -3.2, "rough_electron_barriers_at_the_semiconductors_upper_and_lower_faces_from_the_field_in_its_middle_eV": [0.41, 0.55], "k_mesh": [6, 4, 1], "largest_force_eV_per_angstrom": 0.334, "relaxation_settled": false, "thickest_mixed_layer_angstrom": 0.0, "contact_atoms": 28, "contact_atoms_over_3.6_angstrom_from_the_semiconductors": 28, "structure_from_the_learned_potential": {"lattice_angstrom": [[5.035, 0.0, 0.0], [0.0, 10.071, 0.0], [-2.51, -0.838, 32.216]], "species": ["Mg", "Mg", "Mg", "Mg", "Mg", "Mg", "Mg", "Mg", "F", "F", "F", "F", "F", "F", "F", "F", "C", "C", "C", "C", "C", "C", "C", "C", "C", "C", "C", "C", "C", "C", "C", "C", "C", "C", "C", "C", "C", "C", "C", "C", "C", "C", "C", "C", "C", "C", "C", "C", "C", "C", "C", "C", "C", "C", "C", "C", "C", "C", "C", "C", "C", "C", "C", "C", "C", "C", "C", "C", "C", "C", "C", "C", "C", "C", "C", "C", "C", "C", "C", "C", "C", "C", "C", "C", "C", "C", "C", "C", "C", "C", "C", "C", "C", "C", "C", "C", "C", "C", "C", "C", "C", "C", "C", "C", "C", "C", "C", "C", "C", "C", "C", "C", "C", "C", "C", "C", "C", "C", "C", "C", "C", "C", "C", "C", "C", "C", "C", "C", "C", "C", "C", "C", "C", "C", "C", "C", "C", "C", "C", "C", "C", "C", "C", "C", "C", "C", "C", "C", "C", "C", "C", "C", "F", "F", "F", "F", "F", "F", "F", "F", "Mg", "Mg", "Mg", "Mg", "Mg", "Mg", "Mg", "Mg", "Mg", "Mg", "Mg", "Mg", "Mg", "Mg", "Mg", "Mg", "Mg", "Mg", "Mg", "Mg"], "cartesian_positions_angstrom": [[3.764, 7.238, -12.551], [3.764, 0.315, -12.536], [3.764, 3.798, -12.202], [1.246, 5.565, -11.817], [1.246, 2.017, -11.832], [1.246, 8.817, -11.632], [3.764, 6.206, -9.829], [3.76, 1.362, -9.829], [2.534, 0.016, -8.351], [2.532, 7.541, -8.355], [5.02, 5.042, -8.35], [5.019, 2.518, -8.356], [5.023, 7.539, -8.353], [5.023, 0.022, -8.35], [2.537, 2.518, -8.351], [2.538, 5.033, -8.351], [2.967, 0.005, -7.018], [2.973, 7.552, -7.022], [4.584, 2.52, -7.016], [4.583, 7.552, -7.023], [4.58, 5.034, -7.014], [4.579, 0.003, -7.02], [2.972, 2.516, -7.013], [2.972, 5.036, -7.015], [2.586, 8.812, -6.256], [4.969, 8.812, -6.257], [4.965, 1.259, -6.248], [2.59, 3.777, -6.251], [4.965, 3.777, -6.247], [2.585, 6.295, -6.25], [4.966, 6.296, -6.247], [2.584, 1.261, -6.244], [1.26, 8.814, -5.426], [1.256, 1.257, -5.421], [1.261, 3.774, -5.429], [1.261, 6.297, -5.423], [3.779, 8.815, -5.266], [3.774, 6.294, -5.258], [3.778, 1.262, -5.261], [3.776, 3.777, -5.26], [1.259, 2.518, -4.496], [1.257, 5.035, -4.5], [1.26, 7.555, -4.497], [1.257, 10.071, -4.493], [3.776, 7.556, -4.406], [3.778, 0.003, -4.407], [3.776, 2.519, -4.406], [3.777, 5.034, -4.403], [2.518, 7.553, -3.561], [2.518, 0.0, -3.561], [2.518, 2.518, -3.561], [2.518, 5.036, -3.561], [0.0, 7.553, -3.561], [0.0, 0.0, -3.561], [0.0, 2.518, -3.561], [5.036, 5.036, -3.561], [2.518, 8.812, -2.67], [2.518, 1.259, -2.67], [2.518, 3.777, -2.67], [2.518, 6.294, -2.67], [0.0, 8.812, -2.67], [0.0, 1.259, -2.67], [5.036, 3.777, -2.67], [5.036, 6.294, -2.67], [3.777, 6.294, -1.78], [3.777, 8.812, -1.78], [3.777, 1.259, -1.78], [3.777, 3.777, -1.78], [1.259, 6.294, -1.78], [1.259, 8.812, -1.78], [1.259, 1.259, -1.78], [1.259, 3.777, -1.78], [3.777, 7.553, -0.89], [3.777, 10.071, -0.89], [3.777, 2.518, -0.89], [3.777, 5.036, -0.89], [1.259, 7.553, -0.89], [1.259, 10.071, -0.89], [1.259, 2.518, -0.89], [1.259, 5.036, -0.89], [0.0, 5.036, 0.0], [0.0, 7.553, 0.0], [0.0, 0.0, 0.0], [0.0, 2.518, 0.0], [2.518, 5.036, 0.0], [2.518, 7.553, 0.0], [2.518, 0.0, 0.0], [2.518, 2.518, 0.0], [0.0, 6.294, 0.89], [0.0, 8.812, 0.89], [0.0, 1.259, 0.89], [5.036, 3.777, 0.89], [2.518, 6.294, 0.89], [2.518, 8.812, 0.89], [2.518, 1.259, 0.89], [2.518, 3.777, 0.89], [1.259, 3.777, 1.78], [1.259, 6.294, 1.78], [1.259, 8.812, 1.78], [1.259, 1.259, 1.78], [3.777, 3.777, 1.78], [3.777, 6.294, 1.78], [3.777, 8.812, 1.78], [3.777, 1.259, 1.78], [1.259, 5.036, 2.67], [1.259, 7.553, 2.67], [1.259, 0.0, 2.67], [1.259, 2.518, 2.67], [3.777, 5.036, 2.67], [3.777, 7.553, 2.67], [3.777, 0.0, 2.67], [3.777, 2.518, 2.67], [2.518, 2.518, 3.561], [2.518, 5.036, 3.561], [2.518, 7.553, 3.561], [2.518, 0.0, 3.561], [5.036, 2.518, 3.561], [5.036, 5.036, 3.561], [5.036, 7.553, 3.561], [0.0, 0.0, 3.561], [2.521, 3.776, 4.404], [5.037, 3.776, 4.404], [2.52, 8.812, 4.408], [5.039, 8.813, 4.406], [2.517, 6.295, 4.495], [5.036, 1.259, 4.503], [0.002, 6.294, 4.497], [2.516, 1.258, 4.499], [3.779, 3.775, 5.259], [3.781, 8.815, 5.259], [1.261, 3.777, 5.259], [1.261, 8.815, 5.266], [3.777, 6.296, 5.422], [3.775, 1.258, 5.428], [1.261, 6.29, 5.427], [1.261, 1.262, 5.43], [3.778, 4.965, 6.242], [3.778, 7.626, 6.243], [3.778, 2.59, 6.247], [1.259, 4.964, 6.251], [3.776, 9.998, 6.249], [1.262, 2.591, 6.253], [1.259, 7.62, 6.25], [1.262, 10.006, 6.254], [2.52, 4.582, 7.013], [5.036, 4.581, 7.013], [0.001, 2.97, 7.02], [2.52, 8.005, 7.014], [5.036, 8.006, 7.017], [2.522, 2.971, 7.022], [5.038, 9.616, 7.022], [2.519, 9.615, 7.026], [2.528, 5.039, 8.346], [-0.003, 5.04, 8.342], [2.538, 2.54, 8.354], [2.531, 7.562, 8.347], [-0.002, 7.565, 8.349], [-0.005, 2.539, 8.352], [2.522, 10.043, 8.359], [-0.008, 10.047, 8.352], [3.768, 3.9, 9.827], [3.766, 8.703, 9.832], [1.254, 1.288, 11.631], [1.254, 4.54, 11.828], [1.253, 8.084, 11.848], [3.771, 6.308, 12.182], [3.772, 2.865, 12.538], [3.771, 9.789, 12.524], [1.254, 2.921, 14.493], [1.253, 6.281, 14.371], [1.253, 9.748, 14.468], [3.771, 4.648, 15.062], [3.771, 7.967, 14.995], [3.771, 1.298, 15.22], [1.253, 4.618, 17.142], [1.254, 7.97, 16.988], [1.253, 1.301, 17.212], [3.772, 6.345, 17.717], [3.772, 9.593, 17.742], [3.771, 2.987, 17.845]]}, "structure_relaxed_in_r2scan": {"lattice_angstrom": [[5.035, 0.0, 0.0], [0.0, 10.071, 0.0], [-2.496, -0.856, 35.008]], "species": ["Mg", "Mg", "Mg", "Mg", "Mg", "Mg", "Mg", "Mg", "F", "F", "F", "F", "F", "F", "F", "F", "C", "C", "C", "C", "C", "C", "C", "C", "C", "C", "C", "C", "C", "C", "C", "C", "C", "C", "C", "C", "C", "C", "C", "C", "C", "C", "C", "C", "C", "C", "C", "C", "C", "C", "C", "C", "C", "C", "C", "C", "C", "C", "C", "C", "C", "C", "C", "C", "C", "C", "C", "C", "C", "C", "C", "C", "C", "C", "C", "C", "C", "C", "C", "C", "C", "C", "C", "C", "C", "C", "C", "C", "C", "C", "C", "C", "C", "C", "C", "C", "C", "C", "C", "C", "C", "C", "C", "C", "C", "C", "C", "C", "C", "C", "C", "C", "C", "C", "C", "C", "C", "C", "C", "C", "C", "C", "C", "C", "C", "C", "C", "C", "C", "C", "C", "C", "C", "C", "C", "C", "C", "C", "C", "C", "C", "C", "C", "C", "C", "C", "C", "C", "C", "C", "C", "C", "F", "F", "F", "F", "F", "F", "F", "F", "Mg", "Mg", "Mg", "Mg", "Mg", "Mg", "Mg", "Mg", "Mg", "Mg", "Mg", "Mg", "Mg", "Mg", "Mg", "Mg", "Mg", "Mg", "Mg", "Mg"], "cartesian_positions_angstrom": [[3.757, 7.132, -14.15], [3.759, 0.429, -14.163], [3.758, 3.757, -14.369], [1.239, 5.42, -13.392], [1.244, 2.154, -13.383], [1.24, 8.831, -13.368], [3.756, 5.238, -11.618], [3.765, 2.273, -11.659], [2.511, -0.008, -8.312], [2.513, 7.565, -8.314], [5.041, 5.04, -8.316], [5.045, 2.521, -8.316], [5.043, 7.553, -8.32], [5.043, -0.007, -8.317], [2.51, 2.523, -8.312], [2.512, 5.025, -8.317], [2.966, -0.0, -7.045], [2.966, 7.556, -7.045], [4.589, 2.521, -7.047], [4.589, 7.549, -7.051], [4.584, 5.04, -7.044], [4.589, -0.002, -7.048], [2.968, 2.519, -7.043], [2.966, 5.034, -7.047], [2.593, 8.813, -6.241], [4.957, 8.808, -6.244], [4.956, 1.259, -6.244], [2.594, 3.778, -6.242], [4.957, 3.78, -6.244], [2.6, 6.292, -6.242], [4.96, 6.295, -6.239], [2.596, 1.26, -6.24], [1.257, 8.813, -5.422], [1.258, 1.26, -5.425], [1.257, 3.775, -5.424], [1.263, 6.295, -5.424], [3.777, 8.813, -5.256], [3.779, 6.295, -5.252], [3.776, 1.258, -5.254], [3.775, 3.777, -5.255], [1.261, 2.517, -4.5], [1.259, 5.035, -4.5], [1.259, 7.553, -4.501], [1.258, 10.072, -4.501], [3.776, 7.555, -4.405], [3.776, -0.0, -4.404], [3.776, 2.517, -4.406], [3.777, 5.035, -4.407], [2.518, 7.553, -3.561], [2.518, 0.0, -3.561], [2.518, 2.518, -3.561], [2.518, 5.036, -3.561], [0.0, 7.553, -3.561], [0.0, 0.0, -3.561], [0.0, 2.518, -3.561], [5.036, 5.036, -3.561], [2.518, 8.812, -2.67], [2.518, 1.259, -2.67], [2.518, 3.777, -2.67], [2.518, 6.294, -2.67], [0.0, 8.812, -2.67], [0.0, 1.259, -2.67], [5.036, 3.777, -2.67], [5.036, 6.294, -2.67], [3.777, 6.294, -1.78], [3.777, 8.812, -1.78], [3.777, 1.259, -1.78], [3.777, 3.777, -1.78], [1.259, 6.294, -1.78], [1.259, 8.812, -1.78], [1.259, 1.259, -1.78], [1.259, 3.777, -1.78], [3.777, 7.553, -0.89], [3.777, 10.071, -0.89], [3.777, 2.518, -0.89], [3.777, 5.036, -0.89], [1.259, 7.553, -0.89], [1.259, 10.071, -0.89], [1.259, 2.518, -0.89], [1.259, 5.036, -0.89], [0.0, 5.036, 0.0], [0.0, 7.553, 0.0], [0.0, 0.0, 0.0], [0.0, 2.518, 0.0], [2.518, 5.036, 0.0], [2.518, 7.553, 0.0], [2.518, 0.0, 0.0], [2.518, 2.518, 0.0], [0.0, 6.294, 0.89], [0.0, 8.812, 0.89], [0.0, 1.259, 0.89], [5.036, 3.777, 0.89], [2.518, 6.294, 0.89], [2.518, 8.812, 0.89], [2.518, 1.259, 0.89], [2.518, 3.777, 0.89], [1.259, 3.777, 1.78], [1.259, 6.294, 1.78], [1.259, 8.812, 1.78], [1.259, 1.259, 1.78], [3.777, 3.777, 1.78], [3.777, 6.294, 1.78], [3.777, 8.812, 1.78], [3.777, 1.259, 1.78], [1.259, 5.036, 2.67], [1.259, 7.553, 2.67], [1.259, 0.0, 2.67], [1.259, 2.518, 2.67], [3.777, 5.036, 2.67], [3.777, 7.553, 2.67], [3.777, 0.0, 2.67], [3.777, 2.518, 2.67], [2.518, 2.518, 3.561], [2.518, 5.036, 3.561], [2.518, 7.553, 3.561], [2.518, 0.0, 3.561], [5.036, 2.518, 3.561], [5.036, 5.036, 3.561], [5.036, 7.553, 3.561], [0.0, 0.0, 3.561], [2.518, 3.777, 4.405], [5.035, 3.777, 4.404], [2.516, 8.811, 4.403], [5.036, 8.811, 4.402], [2.519, 6.295, 4.497], [5.035, 1.259, 4.501], [-0.002, 6.296, 4.498], [2.518, 1.26, 4.501], [3.777, 3.776, 5.255], [3.777, 8.813, 5.252], [1.259, 3.779, 5.253], [1.258, 8.812, 5.253], [3.775, 6.294, 5.425], [3.776, 1.258, 5.423], [1.26, 6.292, 5.421], [1.26, 1.262, 5.425], [3.776, 4.954, 6.244], [3.774, 7.635, 6.239], [3.777, 2.593, 6.239], [1.259, 4.955, 6.244], [3.777, 9.993, 6.239], [1.258, 2.6, 6.241], [1.26, 7.634, 6.239], [1.258, 9.993, 6.238], [2.517, 4.588, 7.043], [5.035, 4.581, 7.039], [-0.002, 2.964, 7.041], [2.517, 8.004, 7.039], [5.035, 8.01, 7.03], [2.519, 2.969, 7.04], [5.036, 9.626, 7.043], [2.516, 9.62, 7.039], [2.512, 5.047, 8.327], [0.008, 5.038, 8.323], [2.527, 2.525, 8.315], [2.509, 7.544, 8.318], [0.004, 7.553, 8.311], [-0.009, 2.514, 8.313], [2.517, 10.067, 8.315], [-0.002, 10.079, 8.317], [3.777, 4.898, 10.964], [3.781, 7.946, 10.986], [1.261, 1.21, 12.49], [1.26, 4.638, 12.629], [1.263, 7.932, 12.612], [3.779, 6.361, 13.576], [3.778, 2.883, 13.278], [3.78, 9.705, 13.385], [1.261, 2.89, 15.262], [1.262, 6.316, 15.407], [1.262, 9.645, 15.303], [3.779, 4.584, 16.101], [3.779, 8.03, 16.193], [3.779, 1.245, 16.083], [1.262, 4.596, 17.999], [1.262, 7.994, 18.09], [1.262, 1.227, 17.977], [3.779, 6.28, 18.859], [3.779, 9.675, 18.887], [3.78, 2.927, 18.775]]}}], "notes_on_the_results": {"notes": ["the relaxation of cell 1 stopped before it had settled, so those values aren't a fully relaxed interface's"]}, "run_times": ["structure search with the learned potential PET-MAD (180 atoms): 1,261 s on 16 vCPUs (AMD EPYC).", "r²SCAN relaxation in our DFT code (180 atoms): 485 s on 16 vCPUs (AMD EPYC).", "r²SCAN single point in our DFT code (180 atoms): 750 s on 16 vCPUs (Intel Xeon)."]}